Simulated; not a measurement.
{"formula": "CsRbCoCl4", "space_group": "P2_1/m", "property": "altermagnetism and spin splitting", "method": {"name": "r²SCAN+U+rVV10 (U = 2.3 eV on Co)", "program": "dft", "known_error": "Its classing of a given order agreed with a second analysis for all 137 antiferromagnets in our tests, so it is as sure as the calculated order and structure."}, "notes": ["These values belong to the calculated collinear order, which may well not be the real one, and another order would have others.", "In the calculated order, spins are opposed in half of the Co–Co pairs at 6.06 Å and in half at 6.22 Å. The real crystal's pattern can be another.", "The remaining notes are on the crystal's structure and ground state.", "In our tests on five chlorides and bromides, the gap in r²SCAN with a U was up to 1.5 eV too narrow.", "r²SCAN+U+rVV10 can choose the wrong magnetic order, or give one to a crystal that really has none."], "values": {"is_altermagnet": false, "largest_spin_moment_within_a_sphere_μB": 2.56}, "structure": {"cell": {"a": 6.55, "b": 7.117, "c": 9.898, "beta": 111.99}, "sites": [["Cs", "2e", 0.1432, 0.25, 0.3984], ["Rb", "2e", 0.3042, 0.25, 0.9752], ["Co", "2e", 0.6673, 0.25, 0.7775], ["Cl", "2e", 0.8416, 0.25, 0.027], ["Cl", "2e", 0.9033, 0.25, 0.6602], ["Cl", "4f", 0.4492, -0.0072, 0.7204]], "relaxed_in": "r²SCAN+U+rVV10 (U = 2.3 eV on Co)", "starting_structure": "a calculated one from the Alexandria database"}, "ground_state": {"method": "r²SCAN+U+rVV10", "program": "dft", "energy_above_hull_meV_per_atom": 8, "magnetic_order": "antiferromagnetic"}, "notes_on_the_results": {"notes": ["It isn't an altermagnet, since a translation takes one spin's atoms to the other's, which makes the two spins' bands the same at every k-point. None of the orders that were searched is one."]}}